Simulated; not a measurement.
{"formula": "AgC2N2H4S", "space_group": "P-1", "property": "spin–orbit splittings at the band edges", "method": {"name": "r²SCAN with spin–orbit coupling", "program": "dft", "known_error": "In our tests on 11 semiconductors with no atom heavier than tellurium, r²SCAN's split-off energies were typically 5% under the measured ones (in Carrier and Wei, arXiv:cond-mat/0403409), while its gaps are usually too narrow, and its spin splittings have had only one test against measurement (Sakano et al., arXiv:1205.3005)."}, "notes": ["The bands, and so the gap, were made self-consistent with spin–orbit coupling, with no atom moved.", "The crystal has an inversion, which with time reversal keeps every level twofold, so no band's spins are split.", "Coordinates of k are in the reciprocal axes of the conventional cell.", "The remaining notes are on the crystal's structure and ground state.", "r²SCAN+rVV10 puts Cu's and Ag's filled d levels too high, so such a compound's gap is typically 0.6 to 1.1 eV too narrow, and can close."], "caution": "The crystal's structure or ground state is in some doubt; see the notes after the results.", "structure": {"cell": {"a": 5.885, "b": 6.172, "c": 7.075, "alpha": 65.88, "beta": 78.5, "gamma": 83.37}, "sites": [["Ag", "2i", 0.0638, 0.2231, 0.1071], ["C", "2i", 0.3815, 0.0128, 0.5626], ["C", "2i", 0.3901, 0.7207, 0.1207], ["N", "2i", 0.2638, 0.7861, 0.6732], ["N", "2i", 0.4197, 0.2763, 0.9702], ["H", "2i", 0.2324, 0.7261, 0.5663], ["H", "2i", 0.2702, 0.1403, 0.4569], ["H", "2i", 0.3692, 0.6609, 0.7639], ["H", "2i", 0.4001, 0.0816, 0.6785], ["S", "2i", 0.1247, 0.7085, 0.2472]], "relaxed_in": "r²SCAN+rVV10", "starting_structure": "a measured one from the Crystallography Open Database"}, "values": {"r²SCAN_gap_without_the_coupling_eV": 3.42, "r²SCAN_gap_with_the_coupling_eV": 3.42, "valence_top_at": "near k = (0.52, 0.46, 0.03)", "conduction_bottom_at": "near k = (0.15, 0.31, 0.04)", "valence_spin_splitting_meV": 0, "valence_spin_splitting_coefficient_α_eV_Å": 0, "conduction_spin_splitting_meV": 0, "conduction_spin_splitting_coefficient_α_eV_Å": 0}, "ground_state": {"method": "r²SCAN+rVV10", "program": "dft", "energy_above_hull_meV_per_atom": 173, "magnetic_order": "none"}, "notes_on_the_results": {"notes": ["Without the coupling, neither edge is a threefold level that lies clear of the other bands, so no split-off energy is given.", "The remaining notes are on the crystal's structure and ground state.", "Its volume ends 6% smaller than in the measured structure from which it began.", "The crystal's strongest bonds, judged by their lengths, formed layers before its relaxation, and now form a three-dimensional network."]}, "run_times": {"this_property": ["r²SCAN single point (20 atoms, 48 k-points): 13 s on 4 vCPUs (AMD EPYC).", "r²SCAN single point (20 atoms, 180 k-points): 11 s on 16 vCPUs (AMD EPYC).", "r²SCAN single point with band energies, 3 runs (20 atoms, 48 k-points): from 6 s (bands at 60 k-points) to 11 s (bands at 186 k-points) on 16 vCPUs (AMD EPYC), summing to 23 s.", "r²SCAN+SOC single point with band energies (20 atoms, 48 k-points, with a search for the band edges over many further k-points): 15 s on 16 vCPUs (AMD EPYC).", "Together these used 14 vCPU-minutes."]}}